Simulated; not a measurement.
{"formula": "Al0.867Mn0.133As", "space_group": "F-43m", "property": "random alloy", "of": {"alloy": "Al1-xMnxAs", "x": 0.133}, "method": {"name": "r²SCAN on a special quasirandom cell of 60 atoms, at 0 K and without the entropy of mixing", "program": "The DFT code, and icet 4.0 for the arrangement", "known_error": "We have no test on such alloys, and in our tests on eight alloys of two metals, the mixing energy missed the measured or fitted one by 17 meV per atom on average, and by 48 in Cu–Au."}, "notes": ["The cell's spins were started in the ferromagnetic order that was found for MnAs. No other start was tried, so a lower state may exist, and a real alloy's spins may be disordered. The mixing energy is taken from each end member's own lowest state, which for AlAs has no moments.", "In our tests on metals, r²SCAN made strong magnets' moments 14% too large on average, and gave moments to many that have no magnetic order, which can also shift a mixing energy.", "Without a U, r²SCAN's gap in a compound with moments on an open d shell can be several times too narrow, or missing.", "The cell holds only 4 Mn atoms, so it is a rough stand-in for a random alloy.", "The distances are means over each shared site's 4 nearest atoms."], "caution": "Some of these results are doubtful; see the notes after them.", "structure": {"cell": {"a": 5.686}, "sites": [[{"Al": 0.867, "Mn": 0.133}, "4a", 0, 0, 0], ["As", "4c", 0.25, 0.25, 0.25]], "relaxed_in": "r²SCAN", "starting_structure": "one between the relaxed AlAs and MnAs, both begun in the structure of AlAs, which is a measured one from the Crystallography Open Database"}, "values": {"mixing_energy_meV_per_atom": 22.6, "interaction_parameter_eV_per_shared_site": 0.391, "formation_energy_eV_per_atom": -0.542, "net_spin_moment_μB_per_atom": 0.27, "mean_sizes_of_spin_moments_in_atomic_spheres_μB": {"Mn": 3.9}, "density_g_per_cm3": 3.82, "volume_Å3_per_atom": 22.98, "volume_above_vegards_law_percent": 0.1, "mean_nearest_neighbour_distances_Å": {"Al–As": 2.46, "Mn–As": 2.48}}, "ground_state": {"method": "r²SCAN", "program": "dft", "energy_above_hull_meV_per_atom": 60}, "notes_on_the_results": {"notes": ["The cell has no gap in r²SCAN, so HSE06 wasn't run.", "By a learned potential, MnAs would distort in this structure and gain 190 meV per atom. Its energy and volume leave that out, while the alloy's cell was free to distort, so the mixing energy may be too low, and the departure from Vegard's law may be the distortion's.", "Among measured and predicted phases the hull is of AlAs (F-43m) and MnAs (P6_3/mmc), and lies 37 meV per atom below the end members in this structure, from which the mixing energy is taken.", "The mixing energy takes the end members on the cell's own k-points, and would be 22.4 meV per atom with them on their usual meshes. In our tests on small cells of metals, the k-points left errors of up to 4 meV per atom in the mixing energy.", "The structure is the supercell's average, in AlAs's symmetry, and the atoms lie up to 0.09 Å from its sites. A learned potential took the relaxation's first steps, and DFT finished it.", "The formation energy is relative to fcc Al, antiferromagnetic δ-Mn (lower in r²SCAN than its usual form) and black As (not its usual form)."]}, "run_times": {"this_property": ["r²SCAN single point, 2 runs (2 atoms): 5 s (6×6×6 k-mesh, spin-polarised) and 5 s (9×9×9 k-mesh) on 4 vCPUs (Intel Xeon).", "r²SCAN relaxation (2 atoms, 6×6×6 k-mesh, 4 steps): 3 s on 4 vCPUs (Intel Xeon).", "r²SCAN single point with band energies, 4 runs (2 atoms, 6×6×6 k-mesh): from 3 s (bands at 12 k-points) to 4 s (bands at 11 k-points) on 4 vCPUs (Intel Xeon), summing to 15 s.", "The learned potential PET-OMat, first guess at the structure, which DFT may not use (2 atoms): 11 s on 4 vCPUs (AMD EPYC).", "r²SCAN single point, 11 runs: from 5 s (2 atoms, 6×6×6 k-mesh, spin-polarised) to 44 s (2 atoms, 2,400 k-points, spin-polarised) on 4 vCPUs (AMD EPYC), summing to 2.7 min.", "r²SCAN single point, 2 runs (spin-polarised): 12 s (8 atoms, 675 k-points) and 6.3 min (60 atoms, 80 k-points) on 16 vCPUs (AMD EPYC).", "r²SCAN relaxation, 5 runs (spin-polarised): from 7 s (2 atoms, 9×9×9 k-mesh, 2 steps) to 21 s (2 atoms, 17×17×17 k-mesh, 4 steps) on 4 vCPUs (AMD EPYC), summing to 64 s.", "r²SCAN relaxation, 5 runs (spin-polarised): from 9 s (4 atoms, 500 k-points, 7 steps) to 5.7 min (60 atoms, 36 k-points, 5 steps) on 16 vCPUs (AMD EPYC), summing to 6.7 min.", "r²SCAN single point with band energies, 2 runs (2 atoms, 17×17×17 k-mesh, spin-polarised): 13 s (bands at 17 k-points) and 17 s (bands at 145 k-points) on 4 vCPUs (AMD EPYC).", "The learned potential PET-OMat, relaxations of the shaken end members, with the choice of their supercell (60 atoms): 3.9 min on 4 vCPUs (AMD EPYC).", "icet and the learned potential PET-OMat, search for a special quasirandom structure, and its relaxation to start DFT from (60 atoms): 53 s on 4 vCPUs (AMD EPYC).", "Together these used 4.2 vCPU-hours.", "Its runs, timed or not, include those on its pure end members."]}}